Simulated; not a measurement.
{"formula": "Rb5Fe3O6", "space_group": "I-42d", "property": "magnetic ordering temperature, exchange couplings and magnons", "method": {"name": "r²SCAN linear response, with a classical Monte Carlo", "program": "The DFT code and UppASD 6.0.2", "known_error": "On insulators it came within a fifth of the measured ordering temperature for 10 of 16 in our first test, but within a quarter for only 3 of 11 in a second, where it gave 0.5 to 5 times the measured one."}, "notes": ["The spins are turned slightly, with all the electrons free to relax, and the energy is mapped on E = −Σ J e·e over pairs of unit vectors, so a positive J favours parallel spins.", "In a ferrimagnet the Curie–Weiss temperature describes only the susceptibility far above the transition, and says little about the transition itself.", "The response is on a k-mesh of 32 points, with 292 empty bands and a smearing of 0.05 eV.", "The response leaves out the U with which the crystal was relaxed.", "The Curie–Weiss temperature is much rougher than an ordering temperature, and can have the wrong sign where couplings compete.", "A coupling's neighbours are the number of such pairs that an atom of its first site has, on average.", "For Cr, Mn, Fe and Ni, r²SCAN's couplings are about 1.1 to 1.7 times too strong (judging by Alaei et al., arXiv:2504.15764). Classical spins order too low, which partly hides that in the temperature.", "An element's sites are numbered as they come in the structure.", "The remaining notes are on the crystal's structure and ground state.", "In our tests on oxides, the gap in r²SCAN with a U missed measured ones by 0.5 eV on average, and was about as often too wide as too narrow.", "r²SCAN+U can choose the wrong magnetic order, or give one to a crystal that really has none."], "caution": "The crystal's structure or ground state is in some doubt; see the notes after the results.", "structure": {"cell": {"a": 8.668, "c": 14.775}, "sites": [["Rb", "4a", 0, 0, 0], ["Rb", "8c", 0, 0, 0.2446], ["Rb", "8d", 0.2856, 0.25, 0.125], ["Fe", "4b", 0, 0, 0.5], ["Fe", "8d", 0.7591, 0.25, 0.125], ["O", "8d", 0.971, 0.25, 0.125], ["O", "16e", 0.0777, 0.1581, 0.4253]], "relaxed_in": "r²SCAN+U (U = 2.5 eV on Fe)", "starting_structure": "a calculated one from the Materials Project"}, "values": {"curie_temperature_K": 447, "mean_field_temperature_K": 1000, "curie_weiss_temperature_K": -951, "model_keeps_the_order": true, "magnon_bandwidth_meV": 162, "spin_wave_stiffness_meV_Å2": 660, "exchange_stiffness_pJ_per_m": 2.9, "mean_spins_with_what_they_induce_μB": {"Fe1": 4.57, "Fe2": 3.79}, "chief_couplings": [{"pair": "Fe1–Fe2", "distance_Å": 3.63, "neighbours": 4, "spins": "opposed", "J_meV": -89.8}, {"pair": "Fe1–Fe1", "distance_Å": 5.69, "neighbours": 4, "spins": "parallel", "J_meV": 1.4}, {"pair": "Fe2–Fe2", "distance_Å": 5.75, "neighbours": 4, "spins": "parallel", "J_meV": 1.2}]}, "ground_state": {"method": "r²SCAN+U", "program": "dft", "energy_above_hull_meV_per_atom": 3, "magnetic_order": "ferrimagnetic"}, "notes_on_the_results": {"notes": ["In this calculation it is an insulator. The moment on O1 (0.18 μB) counts as induced, and not as a spin.", "All of one atom's couplings add up to: Fe1 +365, Fe2 +184 meV. In such a sum each counts as positive where it favours this order. The model fades them out between 7 and 14 Å, and each sum is of the faded ones, though the chief couplings are given whole. In the model, parallel spins lie 240 meV per spin above this order, with the structure held.", "In the model this order is stable against every small turn, so no spiral, canting or other order lies lower.", "The magnons are from linear spin-wave theory without anisotropy. Their stiffness is the geometric mean of three principal values that run from 580 to 860 meV Å².", "With the same couplings, quantum spins that all had one S would have mean-field and Curie–Weiss temperatures (S + 1)/S times as large as these classical ones. But the model's moments differ in size, and if the real spins do too, no such factor holds.", "The remaining notes are on the crystal's structure and ground state.", "The lowest calculated mixture of competing phases rests on the fitted energy of Fe, with which that metal's compounds are usually off by 0.1 eV for each of its atoms, and seldom by over 0.3. Alloys and other metal-rich compounds of Fe are left out in r²SCAN+U, and one of them might lower the mixture."]}, "run_times": {"this_property": ["r²SCAN single point (28 atoms, 3×3×3 k-mesh, spin-polarised, light settings): 67 s on 4 vCPUs (AMD EPYC).", "r²SCAN single point with exchange couplings (28 atoms, 32 k-points, spin-polarised): 4.2 min on 16 vCPUs (AMD EPYC).", "UppASD, classical Heisenberg Monte Carlo temperature scan with the model's ground state and spin waves (6 spins and 360 couplings per cell, supercells of some thousands of spins): 19 s on 16 vCPUs (Intel Xeon).", "Together these used 78 vCPU-minutes."]}}